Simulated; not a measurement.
{"formula": "Tl2HgUS4", "space_group": "P2/m", "property": "spin–orbit splittings at the band edges", "method": {"name": "r²SCAN with spin–orbit coupling", "program": "dft", "known_error": "In our tests on 11 semiconductors with no atom heavier than tellurium, r²SCAN's split-off energies were typically 5% under the measured ones (in Carrier and Wei, arXiv:cond-mat/0403409), while its gaps are usually too narrow, and its spin splittings have had only one test against measurement (Sakano et al., arXiv:1205.3005)."}, "notes": ["The bands, and so the gap, were made self-consistent with spin–orbit coupling, with no atom moved.", "The crystal has an inversion, which with time reversal keeps every level twofold, so no band's spins are split.", "Coordinates of k are in the reciprocal axes of the conventional cell.", "The remaining notes are on the crystal's structure and ground state.", "The ground state's two gaps alone don't show whether spin–orbit coupling has inverted the bands.", "Without spin–orbit coupling, a narrow gap in r²SCAN+rVV10 of a compound of Sb, Te, Hg or Tl can be too wide as well as too narrow.", "With spin–orbit coupling a gap in r²SCAN+rVV10 is usually too narrow, unless the bands are inverted, so it needn't be nearer the real one than the gap without."], "caution": "Some of these results are doubtful; see the notes after them.", "structure": {"cell": {"a": 7.632, "b": 3.99, "c": 7.719, "beta": 89.47}, "sites": [["Tl", "1a", 0, 0, 0], ["Tl", "1h", 0.5, 0.5, 0.5], ["Hg", "1c", 0, 0, 0.5], ["U", "1e", 0.5, 0.5, 0], ["S", "2m", 0.3677, 0, 0.8187], ["S", "2n", 0.2423, 0.5, 0.1861]], "relaxed_in": "r²SCAN+rVV10", "starting_structure": "a calculated one from the Alexandria database"}, "values": {"r²SCAN_gap_without_the_coupling_eV": 0.59, "r²SCAN_gap_with_the_coupling_eV": 0.3, "valence_top_at": "Γ", "conduction_bottom_at": "zone-boundary point k = (0.5, 0.5, 0)", "valence_spin_splitting_meV": 0, "valence_spin_splitting_coefficient_α_eV_Å": 0, "conduction_spin_splitting_meV": 0, "conduction_spin_splitting_coefficient_α_eV_Å": 0}, "ground_state": {"method": "r²SCAN+rVV10", "program": "dft", "energy_above_hull_meV_per_atom": 187, "magnetic_order": "none"}, "notes_on_the_results": {"notes": ["In so narrow a gap the coupling may have inverted the bands, which this calculation doesn't check.", "Without the coupling, the conduction edge at the zone-boundary point k = (0.5, 0.5, 0) has three levels within 329 meV. With it, the second pair of levels there lies 482 meV higher than the first, and the third 796 meV higher. The closest fit to one threefold level has a split-off energy of 594 meV. That doesn't count as a value, since they may be unrelated f levels of U.", "Without the coupling, the valence edge isn't a threefold level that lies clear of the other bands, so it gets no split-off energy."]}, "run_times": {"this_property": ["r²SCAN single point, 2 runs (8 atoms): 17 s (48 k-points) and 23 s (168 k-points) on 4 vCPUs (Intel Xeon).", "r²SCAN single point with band energies (8 atoms, 90 k-points, bands at 167 k-points): 15 s on 16 vCPUs (Intel Xeon).", "r²SCAN single point with band energies (8 atoms, 90 k-points, bands at 27 k-points): 25 s on 4 vCPUs (Intel Xeon).", "r²SCAN+SOC single point with band energies (8 atoms, 72 k-points, with a search for the band edges over many further k-points): 15 s on 16 vCPUs (Intel Xeon).", "Together these used 12 vCPU-minutes."]}}